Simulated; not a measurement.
{"formula": "PbPu(HF2)2F4", "space_group": "C2/m", "property": "band gap", "method": {"name": "HSE06, without phonons or spin–orbit coupling", "program": "dft", "known_error": "We have no test on such magnets, and in our tests on four magnetic dioxides of actinides HSE06 missed the measured gap by 0.3 eV on average."}, "notes": ["Spin–orbit coupling, which is left out, splits a partly filled f shell, and may change this gap markedly.", "Coordinates of k are in the reciprocal axes of the conventional cell.", "The remaining notes are on the crystal's structure and ground state.", "A partly filled 5f shell has several states in r²SCAN, and a calculation can end in one that is up to 0.1 eV per atom above the lowest, with another gap and another ranking of the magnetic orders.", "r²SCAN puts the filled 5f levels of plutonium too high and the empty ones too low, so the real gap may be much wider than r²SCAN's, as it was by 1.5 to 2 eV in our tests of three dioxides.", "r²SCAN can choose the wrong magnetic order, or give one to a crystal that really has none."], "caution": "The crystal's structure or ground state is in some doubt; see the notes after the results.", "structure": {"cell": {"a": 12.285, "b": 3.911, "c": 8.393, "beta": 121.26}, "sites": [["Pb", "2a", 0, 0, 0], ["Pu", "2c", 0, 0, 0.5], ["H", "4i", 0.2506, 0, 0.8749], ["F", "4i", 0.0931, 0, 0.3437], ["F", "4i", 0.1493, 0, 0.8328], ["F", "4i", 0.3561, 0, 0.9102], ["F", "4i", 0.3863, 0, 0.3969]], "relaxed_in": "r²SCAN", "starting_structure": "a calculated one from the Alexandria database"}, "values": {"band_gap_eV": 3.27, "gap_type": "direct", "valence_top_at": "zone-boundary point k = (0.5, 0.5, −0.5)", "conduction_bottom_at": "zone-boundary point k = (0.5, 0.5, −0.5)", "least_direct_gap_eV": 3.27, "band_gap_with_spin_orbit_eV": null}, "ground_state": {"method": "r²SCAN", "program": "dft", "energy_above_hull_meV_per_atom": 56, "band_gap_eV": 1.49, "band_gap_with_spin_orbit_eV": 1.38, "magnetic_order": "ferromagnetic", "kind_of_order_is_decided_in_this_method": false}, "notes_on_the_results": {"notes": ["Both edges belong to the majority spin.", "The conduction bands are as low at the zone-boundary point k = (0.5, 0.5, 0), to within 0.01 eV.", "HSE06 with spin–orbit coupling isn't set up here for magnets. The change that the coupling makes in r²SCAN would leave a gap of 3.16 eV, but what it does to this partly filled shell there needn't hold in HSE06.", "The remaining notes are on the crystal's structure and ground state.", "The crystal's relaxation moved far from the starting structure.", "The ground state's moments on plutonium are the spins alone, without the orbital moments that spin–orbit coupling brings. The real moments on plutonium, and their order, may be quite different, or they may vanish.", "The magnetic order is undecided, since the lowest states are too close to rank with confidence.", "The gap depends on the order: in r²SCAN and on the same k-points, another state, with opposed spins and no net moment, has a gap that is 0.08 eV wider.", "A run with spin–orbit coupling can settle in several states, so it was started both afresh and from the saved density of a run without the coupling. The start from the density gives the values with the coupling, since it ended 46 meV per Pu atom below the fresh start, which had a gap of 1.04 eV. These starts can't rule out a still lower state. Each run that read the density was on the DFT code, and its time includes a repeat of the run that saved it."]}, "run_times": {"this_property": ["HSE06 single point with band energies, 2 runs (12 atoms, 54 k-points, bands at 5 k-points, spin-polarised): 2.1 to 3.2 min each on 16 vCPUs (Intel Xeon).", "PBEsol+U single point, 2 runs (12 atoms, 24 k-points, spin-polarised): 5 to 6 s each on 4 vCPUs (AMD EPYC).", "PBEsol+U search for the lowest filling of the orbitals (12 atoms, 24 k-points, spin-polarised, light settings): 17 s on 4 vCPUs (AMD EPYC).", "Together these used 86 vCPU-minutes."]}}